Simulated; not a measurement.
{"formula": "YPdGe3", "space_group": "Cmmm", "property": "optical response and colour of a metal", "method": {"name": "r²SCAN", "program": "dft", "known_error": "In our tests on 21 metals, its reflectance near 633 nm missed the measured one by 4 percentage points in the median, but by 19 to 28 in copper, TiN and AuAl₂, and in an earlier test by 38 in VN."}, "notes": ["The spectrum is that of independent particles, without local fields or spin–orbit coupling. The free electrons' damping isn't calculated, but taken as 0.1 eV. The transitions between bands are smeared by 0.1 eV, and their lifetimes, which would smooth peaks and dips, are left out.", "A reflectance is a flat surface's at normal incidence, and the colour is that of its mirror reflection in daylight. They and ε are means over polarisations. The film is free-standing and has that mean ε, and the sunlight is AM1.5G. The sphere is far smaller than the wavelength, and a value for a range is a mean over photon energy.", "The lowest plasmon is taken as the first energy at which ε₁ rises through zero with an ε₂ under 2, or under 5 if that zero is sharp. The strongest peak of energy loss can lie far higher. Over 8 eV ε₁ often grazes zero, so the plasmon can be many eV wide, and another zero could have counted. Its energy hasn't been tested against measurement."], "structure": {"cell": {"a": 4.216, "b": 22.321, "c": 4.161}, "sites": [["Y", "4i", 0, 0.1694, 0], ["Pd", "4j", 0, 0.3865, 0.5], ["Ge", "4i", 0, 0.4452, 0], ["Ge", "4j", 0, 0.0552, 0.5], ["Ge", "4j", 0, 0.2789, 0.5]], "relaxed_in": "r²SCAN", "starting_structure": "a guess, made by putting other elements into another crystal's structure, and relaxing or resizing it with learned potentials"}, "values": {"unscreened_plasma_energy_of_free_electrons_eV": 4.36, "least_unscreened_plasma_energy_over_polarisations_eV": 2.46, "polarisation_of_plasmon_and_onset": "along a", "lowest_plasmon_eV": 14.53, "interband_onset_eV": null, "reflectance_percent": {"450 nm": 57, "550 nm": 54, "633 nm": 57, "650 nm": 58}, "permittivity_at_633_nm": {"ε1": 1.1, "ε2": 19}, "interband_ε2": {"0.5 eV": 35, "0.75 eV": 31, "1 eV": 36, "1.25 eV": 26, "1.5 eV": 24, "2 eV": 19, "3 eV": 15, "5 eV": 7.7}, "colour_CIELAB": {"L*": 79, "a*": 1, "b*": -1, "C*": 2}, "sunlight_absorbed_by_an_opaque_piece_percent": 41, "daylight_through_a_10_nm_film_percent": 22, "width_of_hyperbolic_range_eV": 0.0, "absorption_of_a_small_sphere_in_water_um2_per_um3": {"400 to 700 nm": 14, "700 to 1350 nm": 4.2}, "mean_interband_ε2_from_800_to_2500_nm": 30}, "ground_state": {"method": "r²SCAN", "program": "dft", "energy_above_hull_meV_per_atom": 59, "magnetic_order": "none"}, "notes_on_the_results": {"notes": ["The free electrons' plasma energy is 4.36 eV (5.2 along a, 2.5 along b and 4.9 along c). The plasmon is given for light polarised along a, where the crystal conducts best. That polarisation's ε₁ first rises through zero at 0.79 eV, but with an ε₂ of 48 that is too damped to count as a plasmon. The lowest zero that is sharp, or has little loss, is the plasmon at 14.53 eV.", "For light polarised along a, the ε₂ of the transitions between bands is already over 1 at 0.3 eV, the lowest energy that is looked at, so no onset is given. A clear window, in which it stays under 1 just above the plasmon, is looked for only where the plasmon lies under 5 eV.", "At 633 nm, by axis, ε is −8.2 + 19i along a, 16 + 22i along b and −4.6 + 17i along c. Depending on the polarisation, it reflects 62% along a, 50% along b and 57% along c, a contrast of 12 points.", "The absorption of a small sphere of it in water has no strong, clear peak between 0.5 and 5 eV, but rises to 66 μm² per μm³ by 5 eV. The sphere's plasmon needs ε₁ near −3.5 and a small ε₂.", "From 0.65 eV to 2.95 eV, ε₁ is negative for one polarisation and positive for another, and that is the widest of several such stretches. But to count as hyperbolic it has to be larger in size than ε₂ in both, and no such range is 0.05 eV wide. Within that stretch it comes nearest at 1.84 eV, where ε is −11 + 22i along a, 17 + 21i along b and −6.8 + 19i along c."]}, "run_times": {"this_property": ["r²SCAN single point with independent-particle optics (10 atoms, 280 k-points, 140-point k-mesh for the optics, 149 bands, k·p interpolation between the k-points): 1.9 min on 4 vCPUs (AMD EPYC)."]}}